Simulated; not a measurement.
{"series": "A free film of a compound in the phase tetragonal (P4₂/nmc) with (001) faces, 6 layers of cations thick, at its crystal's own lattice, with 1 × (3 O replaced by 2 N) on each face of the cell", "what_changes": "the compound", "about": "These values are gathered from the members' own records, and the series may have further members that aren't given here. A pair of members is compared in the methods that have both. The methods disagree on it if two put it in opposite orders, each by more than any stated margin, and it's otherwise too close to tell if one is within that margin. Signs are counted likewise. A percentage is null where the mean size is within the margin. Agreement between methods doesn't show that they're right.", "quantities": [{"quantity": "the film's energy over the compound's usual crystal, against free NH3 and H2O at 0 K, in meV per cation", "methods_and_checks": ["Single points, in VASP unless another code is named, on r²SCAN+rVV10 structures that the learned potential PET-MAD searched, at 0 K with static nuclei. One-shot HSE06 is HSE06's energy and levels on r²SCAN+rVV10's orbitals, without self-consistency. It hasn't been checked against measurements. A search with twice the effort, from another seed, found a lower form, by over 0.02 J/m², in 3 of 34 films with an ending or moved ions that keep their phase. The largest gain was 0.09 J/m², or 8% of their mean surface energy. The records give the forms so found, but a film with no such start may have missed as much."], "members": [{"member": "HfO2", "note": "It has left its phase, as it was cut, and its middle fits the polar orthorhombic (Pca2₁) crystal. The bare film that its change counts from is only metastable, 0.19 J/m² over one that has left the phase, in r²SCAN+rVV10.", "r²SCAN+rVV10": 1477.5, "r²SCAN": 1404.8, "PBEsol": 1286.3, "LDA": 1412.2, "one-shot HSE06": 1286.2, "HSE06": 1283.7}, {"member": "ZrO2", "note": "A film that we count as having left this phase is 0.60 J/m² lower in r²SCAN+rVV10. Any faces with which it leaves its phase are passed over, so its faces needn't be those that it has at other thicknesses. The bare film that its change counts from is only metastable, 0.03 J/m² over one that has left the phase, in r²SCAN+rVV10.", "r²SCAN+rVV10": 1570.5, "r²SCAN": 1510.9, "PBEsol": 1369.9, "LDA": 1463.4, "one-shot HSE06": 1410.9, "HSE06": 1410.3}, {"member": "Hf0.5Zr0.5O2", "note": "It has left its phase, as it was cut, and its middle fits the polar orthorhombic (Pca2₁) crystal. The bare film that its change counts from is only metastable, 0.13 J/m² over one that has left the phase, in r²SCAN+rVV10.", "r²SCAN+rVV10": 1439.6, "r²SCAN": 1369.0, "PBEsol": 1257.1, "LDA": 1382.8, "one-shot HSE06": 1260.2, "HSE06": 1259.0}], "agreement": {"margin": 3.0, "all methods": {"on_each_member's_sign": {"agree": 3, "disagree": 0}, "on_each_pair's_order": {"agree": 3, "disagree": 0}}, "r²SCAN against r²SCAN+rVV10": {"on_each_member's_sign": {"agree": 3, "disagree": 0}, "on_each_pair's_order": {"agree": 3, "disagree": 0}, "mean_difference": -67.6, "mean_absolute_difference_as_percent_of_the_mean_size": 4.5, "mean_absolute_difference_in_changes_between_members_as_percent_of_their_mean_size": 10.0}, "PBEsol against r²SCAN+rVV10": {"on_each_member's_sign": {"agree": 3, "disagree": 0}, "on_each_pair's_order": {"agree": 3, "disagree": 0}, "mean_difference": -191.0, "mean_absolute_difference_as_percent_of_the_mean_size": 12.8, "mean_absolute_difference_in_changes_between_members_as_percent_of_their_mean_size": 13.8}, "LDA against r²SCAN+rVV10": {"on_each_member's_sign": {"agree": 3, "disagree": 0}, "on_each_pair's_order": {"agree": 3, "disagree": 0}, "mean_difference": -76.4, "mean_absolute_difference_as_percent_of_the_mean_size": 5.1, "mean_absolute_difference_in_changes_between_members_as_percent_of_their_mean_size": 38.4}, "one-shot HSE06 against r²SCAN+rVV10": {"on_each_member's_sign": {"agree": 3, "disagree": 0}, "on_each_pair's_order": {"agree": 3, "disagree": 0}, "mean_difference": -177.0, "mean_absolute_difference_as_percent_of_the_mean_size": 11.8, "mean_absolute_difference_in_changes_between_members_as_percent_of_their_mean_size": 24.2}, "HSE06 against r²SCAN+rVV10": {"on_each_member's_sign": {"agree": 3, "disagree": 0}, "on_each_pair's_order": {"agree": 3, "disagree": 0}, "mean_difference": -178.0, "mean_absolute_difference_as_percent_of_the_mean_size": 11.9, "mean_absolute_difference_in_changes_between_members_as_percent_of_their_mean_size": 25.7}}}, {"quantity": "the film's gap, in eV", "methods_and_checks": ["Single points, in VASP unless another code is named, on r²SCAN+rVV10 structures that the learned potential PET-MAD searched, at 0 K with static nuclei. One-shot HSE06 is HSE06's energy and levels on r²SCAN+rVV10's orbitals, without self-consistency. The crystals' ionisation energies in HSE06, one-shot or self-consistent, against 9 from photoemission on oxides and GaN: 7% off on average (our mark is 10%), and 3 are too large in size; the changes between them are 71% off (mark 50%), and 24 of 27 go the right way. This missed our marks. A search with twice the effort, from another seed, found a lower form, by over 0.02 J/m², in 3 of 34 films with an ending or moved ions that keep their phase. The largest gain was 0.09 J/m², or 8% of their mean surface energy. The records give the forms so found, but a film with no such start may have missed as much. One-shot gaps are wider than self-consistent ones by 10% in TiO2, 32% in CeO2, and within 5% of them in our other compounds that had both."], "members": [{"member": "HfO2", "note": "It has left its phase, as it was cut, and its middle fits the polar orthorhombic (Pca2₁) crystal. The bare film that its change counts from is only metastable, 0.19 J/m² over one that has left the phase, in r²SCAN+rVV10.", "r²SCAN+rVV10": 3.59, "one-shot HSE06": 4.61, "HSE06": 4.56}, {"member": "ZrO2", "note": "A film that we count as having left this phase is 0.60 J/m² lower in r²SCAN+rVV10. Any faces with which it leaves its phase are passed over, so its faces needn't be those that it has at other thicknesses. The bare film that its change counts from is only metastable, 0.03 J/m² over one that has left the phase, in r²SCAN+rVV10.", "r²SCAN+rVV10": 2.19, "one-shot HSE06": 3.01, "HSE06": 2.92}, {"member": "Hf0.5Zr0.5O2", "note": "It has left its phase, as it was cut, and its middle fits the polar orthorhombic (Pca2₁) crystal. The bare film that its change counts from is only metastable, 0.13 J/m² over one that has left the phase, in r²SCAN+rVV10.", "r²SCAN+rVV10": 3.36, "one-shot HSE06": 4.38, "HSE06": 4.32}], "agreement": {"margin": 0.05, "all methods": {"on_each_member's_sign": {"agree": 3, "disagree": 0}, "on_each_pair's_order": {"agree": 3, "disagree": 0}}, "one-shot HSE06 against r²SCAN+rVV10": {"on_each_member's_sign": {"agree": 3, "disagree": 0}, "on_each_pair's_order": {"agree": 3, "disagree": 0}, "mean_difference": 0.953, "mean_absolute_difference_as_percent_of_the_mean_size": 31.3, "mean_absolute_difference_in_changes_between_members_as_percent_of_their_mean_size": 14.3}, "HSE06 against r²SCAN+rVV10": {"on_each_member's_sign": {"agree": 3, "disagree": 0}, "on_each_pair's_order": {"agree": 3, "disagree": 0}, "mean_difference": 0.887, "mean_absolute_difference_as_percent_of_the_mean_size": 29.1, "mean_absolute_difference_in_changes_between_members_as_percent_of_their_mean_size": 17.1}}}, {"quantity": "the energy of the change from the bare film, against free NH3 and H2O at 0 K, in eV for each (3 O replaced by 2 N)", "methods_and_checks": ["Single points, in VASP unless another code is named, on r²SCAN+rVV10 structures that the learned potential PET-MAD searched, at 0 K with static nuclei. One-shot HSE06 is HSE06's energy and levels on r²SCAN+rVV10's orbitals, without self-consistency. It hasn't been checked against measurements. A search with twice the effort, from another seed, found a lower form, by over 0.02 J/m², in 3 of 34 films with an ending or moved ions that keep their phase. The largest gain was 0.09 J/m², or 8% of their mean surface energy. The records give the forms so found, but a film with no such start may have missed as much."], "members": [{"member": "HfO2", "note": "It has left its phase, as it was cut, and its middle fits the polar orthorhombic (Pca2₁) crystal. The bare film that its change counts from is only metastable, 0.19 J/m² over one that has left the phase, in r²SCAN+rVV10.", "r²SCAN+rVV10": 5.283, "r²SCAN": 5.186, "PBEsol": 4.618, "LDA": 5.012, "one-shot HSE06": 4.669, "HSE06": 4.665}, {"member": "ZrO2", "note": "A film that we count as having left this phase is 0.60 J/m² lower in r²SCAN+rVV10. Any faces with which it leaves its phase are passed over, so its faces needn't be those that it has at other thicknesses. The bare film that its change counts from is only metastable, 0.03 J/m² over one that has left the phase, in r²SCAN+rVV10.", "r²SCAN+rVV10": 6.398, "r²SCAN": 6.353, "PBEsol": 5.563, "LDA": 5.768, "one-shot HSE06": 5.838, "HSE06": 5.836}, {"member": "Hf0.5Zr0.5O2", "note": "It has left its phase, as it was cut, and its middle fits the polar orthorhombic (Pca2₁) crystal. The bare film that its change counts from is only metastable, 0.13 J/m² over one that has left the phase, in r²SCAN+rVV10.", "r²SCAN+rVV10": 5.347, "r²SCAN": 5.249, "PBEsol": 4.671, "LDA": 5.063, "one-shot HSE06": 4.732, "HSE06": 4.731}], "agreement": {"margin": 0.03, "all methods": {"on_each_member's_sign": {"agree": 3, "disagree": 0}, "on_each_pair's_order": {"agree": 3, "disagree": 0}}, "r²SCAN against r²SCAN+rVV10": {"on_each_member's_sign": {"agree": 3, "disagree": 0}, "on_each_pair's_order": {"agree": 3, "disagree": 0}, "mean_difference": -0.08, "mean_absolute_difference_as_percent_of_the_mean_size": 1.4, "mean_absolute_difference_in_changes_between_members_as_percent_of_their_mean_size": 4.8}, "PBEsol against r²SCAN+rVV10": {"on_each_member's_sign": {"agree": 3, "disagree": 0}, "on_each_pair's_order": {"agree": 3, "disagree": 0}, "mean_difference": -0.725, "mean_absolute_difference_as_percent_of_the_mean_size": 12.8, "mean_absolute_difference_in_changes_between_members_as_percent_of_their_mean_size": 15.2}, "LDA against r²SCAN+rVV10": {"on_each_member's_sign": {"agree": 3, "disagree": 0}, "on_each_pair's_order": {"agree": 3, "disagree": 0}, "mean_difference": -0.395, "mean_absolute_difference_as_percent_of_the_mean_size": 7.0, "mean_absolute_difference_in_changes_between_members_as_percent_of_their_mean_size": 32.2}, "one-shot HSE06 against r²SCAN+rVV10": {"on_each_member's_sign": {"agree": 3, "disagree": 0}, "on_each_pair's_order": {"agree": 3, "disagree": 0}, "mean_difference": -0.596, "mean_absolute_difference_as_percent_of_the_mean_size": 10.5, "mean_absolute_difference_in_changes_between_members_as_percent_of_their_mean_size": 4.9}, "HSE06 against r²SCAN+rVV10": {"on_each_member's_sign": {"agree": 3, "disagree": 0}, "on_each_pair's_order": {"agree": 3, "disagree": 0}, "mean_difference": -0.599, "mean_absolute_difference_as_percent_of_the_mean_size": 10.5, "mean_absolute_difference_in_changes_between_members_as_percent_of_their_mean_size": 5.0}}}]}